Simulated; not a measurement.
{"formula": "BaCu2S2", "space_group": "Pnma", "property": "core-level shift in X-ray photoemission", "of": {"line": "S 2p", "reference": "2H-TaS₂, in space group 194"}, "method": {"name": "r²SCAN without spin–orbit coupling, with a core electron taken out of one atom in a supercell of 60 atoms, and the valence electrons relaxed (ΔSCF). Our own script subtracts the reference crystal's result", "program": "VASP 6.6.1, with our DFT code and pydefect 0.10.1 for a charged supercell's images", "known_error": "In our tests on 31 lines of mostly covalent crystals with a gap and no oxygen or halogen, it missed the measured shifts by 0.3 eV on average, usually too high, and by about 0.9 in diamond, AlN and ZnS, while in ionic oxides most shifts were about 1 eV too high."}, "notes": ["The hole leaves the supercell charged. The screening part includes a correction of +0.24 eV for its periodic images, with the electrons' permittivity of 7.5 to 8.6 that our DFT code gives in r²SCAN.", "Counted from the valence band's top, as the known error's measurements of such crystals are too, a shift tells as much of that top as of the atom's charge. Counted from the Fermi level, as most spectra are, the line would lie higher by up to that top's real distance from the conduction band. The top is r²SCAN's, whose error differs between kinds of state, so a small shift between two crystals with unlike tops may be the functional's.", "The sites of S are numbered as the structure lists them, and a value without a site is the mean over its atoms.", "A positive shift is a higher binding energy than the reference's. The initial-state part is from the level's depth in the ground state, and the screening part is positive where the hole is screened less well than in the reference. Satellites, vibrations and surfaces are left out.", "The level's depth is from the crystal's own cell, and the screening part from two runs of the supercell with the same settings, with the hole and without. There the hole's atom is a species of its own, and the others may have softer PAW files.", "The reference was calculated at its measured structure.", "The remaining notes are on the crystal's structure and ground state.", "A real form can lie above another if it is made at high pressure or temperature. DFT can also misrank two forms, as r²SCAN puts rutile above anatase, and hcp Co above bcc.", "r²SCAN puts Cu's and Ag's filled d levels too high, so such a compound's gap is typically 0.6 to 1.1 eV too narrow, and can close."], "structure": {"cell": {"a": 9.238, "b": 4.026, "c": 10.356}, "sites": [["Ba", "4c", 0.2394, 0.25, 0.1759], ["Cu", "4c", 0.0567, 0.25, 0.8858], ["Cu", "4c", 0.0828, 0.25, 0.4561], ["S", "4c", 0.3433, 0.25, 0.4586], ["S", "4c", 0.4814, 0.25, 0.8332]], "relaxed_in": "r²SCAN", "starting_structure": "a measured one from the Crystallography Open Database"}, "values": {"binding_energy_from_the_valence_band_top_eV": 161.95, "binding_energy_shift_eV": 1.14, "initial_state_part_eV": 0.69, "screening_part_eV": 0.45, "binding_energy_from_the_valence_band_top_by_site_eV": {"S1": 161.86, "S2": 162.04}, "binding_energy_shift_by_site_eV": {"S1": 1.05, "S2": 1.23}, "initial_state_part_by_site_eV": {"S1": 0.58, "S2": 0.81}, "screening_part_by_site_eV": {"S1": 0.47, "S2": 0.42}, "counted_from": "the valence band's top", "reference_counted_from": "the Fermi level"}, "ground_state": {"method": "r²SCAN", "program": "our DFT code", "energy_above_hull_meV_per_atom": 9, "magnetic_order": "none"}, "notes_on_the_results": {"notes": ["The remaining notes are on the crystal's structure and ground state.", "The crystal lies 9 meV per atom above another structure of this formula, one from our own calculations in space group P2_1/c."]}, "run_times": {"this_property": ["Our DFT code, r²SCAN DFPT permittivity and Born charges with their ground state (20 atoms, 60 k-points, 200-point k-mesh for the density and further k-points of its own for the field's response): 2.5 min on 16 vCPUs (AMD EPYC).", "pydefect, image-charge correction: 2 s on 4 vCPUs (AMD EPYC).", "Its runs, timed or not, include those on its reference."]}}